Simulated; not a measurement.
{"formula": "Pd2NiAl", "space_group": "Fm-3m", "property": "plasma frequency and Fermi velocity", "method": {"name": "r²SCAN", "program": "The DFT code and BoltzTraP2 26.3.1", "known_error": "In our tests on 28 metals, its plasma frequencies missed the measured ones by 13% in the median and were mostly too high, most of all in the magnets Fe and FeSn, at 1.7 and 2.6 times the measured."}, "notes": ["BoltzTraP2 interpolated the bands from 213 irreducible k-points. The sums over the Fermi surface are at 300 K, without spin–orbit coupling, averaged over magnetic domains. The plasma frequency is Drude's, unscreened. All electrons are taken to have one mean free path λ, which isn't calculated. Correlations that make electrons heavier are left out.", "These are the figures of the magnetic order that is given, and can change much with that order."], "caution": "The crystal's structure or ground state is in some doubt; see the notes after the results.", "structure": {"cell": {"a": 5.977}, "sites": [["Pd", "8c", 0.25, 0.25, 0.25], ["Ni", "4a", 0, 0, 0], ["Al", "4b", 0.5, 0.5, 0.5]], "relaxed_in": "r²SCAN", "starting_structure": "a calculated one from the Alexandria database"}, "values": {"plasma_frequency_eV": 4.38, "rms_fermi_velocity_1e5_m_per_s": 4.08, "resistivity_times_mean_free_path_1e-16_ohm_m2": 11.1}, "ground_state": {"method": "r²SCAN", "program": "dft", "energy_above_hull_meV_per_atom": 91, "magnetic_order": "antiferromagnetic", "kind_of_order_is_decided_in_this_method": false}, "notes_on_the_results": {"notes": ["On their own k-mesh, these sums have 0.59 states per eV and atom at the Fermi level.", "The remaining notes are on the crystal's structure and ground state.", "The magnetic order is undecided, since the lowest states are too close to rank with confidence. DFT often gives a metal weak moments that the real one lacks, so this one's may not be real."]}, "run_times": {"this_property": ["r²SCAN single point with band energies, 3 runs (8 atoms, 2,048 k-points, spin-polarised): from 28 s (bands at 320 k-points) to 36 s (bands at 98 k-points) on 16 vCPUs (Intel Xeon), summing to 96 s.", "BoltzTraP2, band interpolation and Boltzmann transport, 2 runs (8 atoms, 12 bands): 16 s (213 irreducible k-points) and 17 s (98 irreducible k-points) on 4 vCPUs (AMD EPYC).", "Together these used 28 vCPU-minutes."]}}